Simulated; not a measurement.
{"formula": "Cu5SnGe", "space_group": "P4/mmm", "property": "electric field gradients and quadrupole couplings", "method": {"name": "r²SCAN", "program": "dft", "known_error": "In our tests on 74 crystals, 83 quadrupole couplings of various elements lay typically 10% from the measured ones, and within 25% four times in five, though small ones can be far off."}, "notes": ["The gradients are for atoms at rest. Vzz is the tensor's principal value of largest size. A coupling is the size of eQVzz/h, for the isotope's tabulated quadrupole moment Q (Stone, IAEA, INDC(NDS)-0833, 2021). A site's number counts its element's sites in the structure's order.", "Spin–orbit coupling is left out, which can move the gradients at and beside Sn. In our tests it moved some heavy elements' by next to nothing, and Bi's in Bi₂Se₃ by over half.", "The remaining notes are on the crystal's structure and ground state.", "r²SCAN puts grey tin, the reference for Sn, about 0.1 eV per atom too far below white tin, the metal (against the real difference in Mehl et al., arXiv:2010.07168). So a metal's formation energy can be about 0.1 eV too high for each Sn atom, as our fit to measured intermetallics also finds, with a wide scatter. That changes its energy above the hull only where elemental Sn is a competing phase."], "caution": "Some of these results are doubtful; see the notes after them.", "structure": {"cell": {"a": 4.029, "c": 6.191}, "sites": [["Cu", "1a", 0, 0, 0], ["Cu", "4i", 0, 0.5, 0.2835], ["Sn", "1c", 0.5, 0.5, 0], ["Ge", "1b", 0, 0, 0.5]], "relaxed_in": "r²SCAN", "starting_structure": "a calculated one from the Alexandria database"}, "values": {"sites": {"Cu1": {"Vzz_1e21_V_per_m2": -0.44, "asymmetry": 0.0, "Vzz_axis": "along c", "isotope": "63Cu", "quadrupole_coupling_size_MHz": 2.32, "highest_NQR_line_MHz": 1.16}, "Cu2": {"Vzz_1e21_V_per_m2": -0.3, "asymmetry": 0.01, "Vzz_axis": "at right angles to c", "isotope": "63Cu", "quadrupole_coupling_size_MHz": 1.58, "highest_NQR_line_MHz": 0.789}, "Sn": {"Vzz_1e21_V_per_m2": -9.7, "asymmetry": 0.0}, "Ge": {"Vzz_1e21_V_per_m2": 8.8, "asymmetry": 0.0, "isotope": "73Ge", "quadrupole_coupling_size_MHz": 41.7, "highest_NQR_line_MHz": 6.95}}}, "ground_state": {"method": "r²SCAN", "program": "dft", "energy_above_hull_meV_per_atom": 81, "magnetic_order": "none"}, "notes_on_the_results": {"notes": ["At Cu1, a coarser mesh of k-points changes the gradient by 7%.", "At Cu2, a coarser mesh of k-points changes the gradient by 10%.", "By Löwdin's projections, Cu1's d orbitals hold 9.78 electrons, and dxy + dx²−y² − (dxz + dyz)/2 − dz² is −0.01, with z along the axis of Vzz; Cu2's d orbitals hold 9.75 electrons, and dxy + dx²−y² − (dxz + dyz)/2 − dz² is −0.05, with z along the axis of Vzz. These counts move charge from anions to cations, so they compare only between sites with like neighbours, and to about 0.03 electron. A positive imbalance makes Vzz more positive, but uneven p orbitals, which aren't counted, often outweigh it.", "At Sn and Ge, a coarser mesh of k-points may change the gradient by up to a quarter, or by 0.04 × 10²¹ V/m² where it is small."]}, "run_times": {"this_property": ["r²SCAN single point with electric field gradients (7 atoms, 4,046 k-points): 14 s on 16 vCPUs (AMD EPYC).", "r²SCAN single point with electric field gradients (7 atoms, 1,792 k-points): 34 s on 4 vCPUs (AMD EPYC).", "r²SCAN single point (7 atoms, 864 k-points): 25 s on 4 vCPUs (AMD EPYC).", "Together these used 7.7 vCPU-minutes."]}}